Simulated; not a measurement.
{"formula": "SrNi2(PO4)2·2H2O", "space_group": "C2/m", "property": "lattice thermal conductivity", "of": {"temperature_K": 300}, "method": {"name": "harmonic phonons by finite displacements in r²SCAN+U", "program": "Our DFT code for the forces and phonopy 4.13 for the interpolation, with our own scripts for the force constants and sums", "known_error": "In our tests of r²SCAN, 11 of 136 crystals with a measured structure had an imaginary mode, and in 7 crystals whose lowest mode was at 20i to 73i cm⁻¹, VASP's lay within 9 cm⁻¹ of it."}, "notes": ["Wavevectors q are in the reciprocal axes of the conventional cell.", "The remaining notes are on the crystal's structure and ground state.", "In our tests on oxides of divalent Mn or Ni, the gap in r²SCAN with a U was mostly too narrow, by up to 1.8 eV.", "r²SCAN+U can choose the wrong magnetic order, or give one to a crystal that really has none."], "caution": "Some of these results are doubtful; see the notes after them.", "structure": {"cell": {"a": 8.923, "b": 6.009, "c": 7.401, "beta": 114.22}, "sites": [["Sr", "2a", 0, 0, 0], ["Ni", "4f", 0.25, 0.25, 0.5], ["H", "4i", 0.0753, 0, 0.6351], ["H", "4i", 0.2544, 0, 0.7907], ["P", "4i", 0.4127, 0, 0.2227], ["O", "4i", 0.1852, 0, 0.6393], ["O", "4i", 0.2969, 0, 0.0036], ["O", "4i", 0.2978, 0, 0.3367], ["O", "8j", 0.0203, 0.2879, 0.2747]], "relaxed_in": "r²SCAN+U (U = 2.4 eV on Ni)", "starting_structure": "a measured one from the Crystallography Open Database"}, "values": {"conductivity_W_per_m_K": null}, "ground_state": {"method": "r²SCAN+U", "program": "our DFT code", "energy_above_hull_meV_per_atom": 0, "magnetic_order": "antiferromagnetic"}, "notes_on_the_results": {"notes": ["No conductivity was calculated, since the Boltzmann equation needs every phonon to be real.", "There are imaginary modes at 6 of the 6 wavevectors that were calculated. The lowest calculated mode is 364i cm⁻¹ at q = (1, 0, 1/2). It has 81% of its kinetic energy on H and 16% on O, and moves the atoms mostly along b. H moves furthest. So the crystal would distort at 0 K, unless zero-point motion prevents it. Heat can make such a structure stable, which harmonic phonons can't show."]}, "run_times": {"this_property": ["Our DFT code, r²SCAN+U single point, 158 runs (spin-polarised): from 15 s (38 atoms, 36 k-points) to 40 s (76 atoms, 18 k-points) on 16 vCPUs (AMD EPYC), summing to 73 min.", "Our DFT code, PBEsol+U single point, 2 runs (38 atoms, spin-polarised): 18 s (30 k-points) and 54 s (120 k-points) on 4 vCPUs.", "Our DFT code, PBEsol+U relaxation (38 atoms, 30 k-points, spin-polarised, 8 steps): 45 s on 4 vCPUs (AMD EPYC 9R45).", "Our DFT code, PBEsol+U single point with band energies, 2 runs (38 atoms, 120 k-points, spin-polarised): 79 s (bands at 21 k-points) and 3.6 min (bands at 70 k-points) on 4 vCPUs (Intel Xeon).", "Our DFT code, PBEsol+U DFPT permittivity and Born charges with their ground state (38 atoms, 30 k-points, spin-polarised): 4.4 min on 16 vCPUs (Intel Xeon).", "phonopy, phonon spectrum and thermal properties from given force constants (19 atoms): 8 s on 4 vCPUs (AMD EPYC).", "phonopy, phonon density of states from given force constants (19 atoms): 4 s on 4 vCPUs (AMD EPYC).", "Together these used 21 vCPU-hours."]}}